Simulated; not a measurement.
{"material": "amorphous Si₅₂Ge₄₈ oxide", "family": "silicate glasses and oxynitrides", "design": {"base": "Si", "second": "Ge", "second_percent": 48, "third": null, "third_percent": 0, "fourth": null, "fourth_percent": 0, "nitrogen": 0}, "nominal_atomic_percent": {"Ge": 16.0, "O": 66.67, "Si": 17.33}, "method": "One cell of this glass, which learned potentials quenched from the melt and DFT then relaxed. One cell's values scatter about the glass's. Springs kept the hot anions from pairing. So fast a quench leaves more disorder than a real glass has, and the composition may really crystallise or unmix. VASP then calculated the cells in r²SCAN+rVV10 at one k-point, without spin. A cell counts as relaxed if no force is over 0.15 eV/Å. A learned potential proposes how the ions follow a strain or a field, and directions in which it slides are pinned. That can leave one cell's modulus a fifth too high. The moduli are Voigt's averages, an upper bound. Neighbours are counted within 1.32 times the cation's usual distance to its three nearest anions, and their means are over the cations. The mean bond length averages each kind of bond's median. The formation energy is from the elements' crystals and molecules, whose runs had their own cutoff and k-meshes, with no correction. The electrons' responses are plain r²SCAN's. The spectrum is of independent electrons on a finer mesh, with the empty bands raised by HSE06's shift. Tauc's line is fitted where α is 30,000 to 200,000 per cm, and no gap is given where it ends well below the cells' lowest transitions. The index is at 633 nm, from ε∞ in a finite field, with that spectrum's dispersion.", "check_against_measurements": {"summary": "Against measurements on dense films and bulk glasses of oxides and oxynitrides, this method's mean error, and its root-mean-square error in a change, were: density 1% low and 5% (45 cases); Young's modulus 18% low and 21% (29 cases); index 1% high and 3% (34 cases); dielectric constant κ 3% low and 37% (76 cases); Tauc gap 13% low and 23% (31 cases, and 1 with no value). Over amorphous materials of all sorts, they were 1% high and 2% for 50 bond lengths, and 1% high and 13% for 53 coordination numbers. No formation energy or thermal conductivity was compared.", "properties": {"density": {"bar": "met", "least_change_taken_as_resolved": "12%"}, "Young's modulus": {"bar": "missed, with an error in a change of 21% (23% among films), against a bar of 11% and 64% for predicting no change", "least_change_taken_as_resolved": "26%"}, "refractive index": {"bar": "missed, with an error in a change of 4.1% among films, against a bar of 3.5% and 19% for predicting no change", "least_change_taken_as_resolved": "7%"}, "dielectric constant κ": {"bar": "missed, with an error in a change of 37% (45% among films), against a bar of 15% and 90% for predicting no change", "least_change_taken_as_resolved": "57%"}, "Tauc gap": {"bar": "missed, with an error in a change of 23%, against a bar of 9% and 39% for predicting no change", "least_change_taken_as_resolved": "26%"}, "mean bond length": {"bar": "missed, with an error in a change of 2.7% among films, against a bar of 2% and 22% for predicting no change", "least_change_taken_as_resolved": "4%"}, "mean coordination number": {"bar": "missed, with an error in a change of 13% (15% among films), against a bar of 10% and 69% for predicting no change", "least_change_taken_as_resolved": "17%"}}}, "atoms_in_the_cell": {"Ge": 16, "O": 66, "Si": 17}, "density_g_per_cm3": 2.845, "youngs_modulus_gpa": 49.349, "mean_coordination": 4.0, "mean_bond_length_angstrom": 1.685, "formation_energy_ev_per_atom": -2.333, "static_dielectric_constant": 4.515, "refractive_index": 1.528, "tauc_gap_ev": 5.494, "bulk_modulus_gpa": 30.668, "shear_modulus_gpa": 20.031, "electronic_dielectric_constant": 2.302, "hse06_gap_between_levels_at_gamma_ev": 4.851, "failures": [], "structure_from_the_learned_potential": {"cubic_cell_side_angstrom": 11.625, "positions_angstrom": {"Ge": [[2.972, 9.81, 2.717], [3.23, 11.232, 11.519], [8.728, 9.005, 8.269], [7.446, 6.278, 1.836], [4.971, 0.245, 8.968], [1.839, 0.967, 4.368], [1.139, 10.378, 6.441], [2.117, 2.564, 0.198], [7.672, 10.157, 2.545], [8.4, 9.767, 11.085], [3.986, 2.664, 2.737], [6.816, 3.65, 3.448], [8.445, 1.219, 10.9], [5.572, 7.966, 3.553], [9.459, 8.11, 3.371], [10.761, 8.172, 10.371]], "O": [[6.876, 9.107, 3.682], [3.925, 5.714, 6.435], [3.699, 10.125, 1.154], [7.626, 5.755, 0.182], [6.154, 6.276, 7.586], [10.805, 3.001, 9.259], [10.936, 10.451, 6.144], [7.15, 2.662, 4.859], [10.083, 6.649, 10.824], [5.076, 3.899, 3.347], [5.05, 10.277, 8.319], [10.7, 6.525, 6.221], [9.678, 4.24, 11.233], [8.21, 5.555, 9.287], [0.168, 4.54, 4.738], [0.42, 1.996, 4.063], [8.602, 11.271, 10.214], [7.31, 2.685, 2.092], [2.965, 2.834, 10.303], [10.046, 9.306, 11.507], [9.004, 0.585, 5.534], [10.007, 1.692, 11.514], [10.457, 0.774, 7.833], [9.304, 9.846, 3.106], [10.337, 8.553, 8.73], [0.869, 8.252, 10.286], [3.168, 2.123, 4.184], [3.024, 8.57, 8.76], [8.727, 7.181, 4.652], [7.039, 0.971, 0.263], [8.369, 7.805, 7.085], [11.567, 2.865, 6.663], [2.198, 10.523, 10.335], [4.17, 8.983, 3.7], [4.684, 0.17, 10.7], [8.063, 2.477, 9.774], [7.666, 5.125, 3.149], [1.227, 1.708, 8.612], [3.006, 3.622, 7.862], [8.606, 10.536, 7.475], [6.368, 1.101, 8.401], [7.36, 9.762, 0.853], [8.361, 2.397, 7.153], [1.451, 0.461, 5.968], [7.129, 0.15, 2.792], [6.562, 3.845, 8.145], [1.292, 5.445, 6.952], [4.966, 1.421, 1.943], [3.698, 1.185, 8.263], [8.764, 7.409, 1.934], [9.696, 3.001, 4.846], [2.212, 0.867, 0.566], [2.289, 11.34, 3.227], [5.86, 7.025, 2.092], [1.772, 8.547, 2.598], [4.701, 8.248, 6.783], [2.967, 10.187, 6.64], [0.867, 9.987, 8.17], [8.37, 5.312, 6.643], [1.413, 6.812, 4.766], [5.696, 6.817, 4.887], [1.209, 9.367, 4.976], [7.766, 8.799, 9.746], [11.125, 7.764, 3.459], [0.516, 3.21, 11.604], [2.902, 3.37, 1.54]], "Si": [[9.079, 6.705, 6.146], [6.585, 1.284, 1.765], [10.689, 3.043, 10.885], [1.708, 9.323, 9.371], [3.896, 9.359, 7.611], [11.372, 2.066, 8.06], [8.527, 2.139, 5.564], [7.295, 2.413, 8.359], [7.358, 5.253, 7.942], [11.295, 3.028, 5.064], [2.694, 2.288, 8.805], [0.408, 5.873, 5.6], [5.193, 6.8, 6.418], [0.966, 8.178, 3.965], [8.883, 5.568, 10.774], [9.787, 11.38, 6.729], [2.757, 4.932, 7.08]]}}, "structure_relaxed_by_dft": {"cubic_cell_side_angstrom": 11.63, "positions_angstrom": {"Ge": [[2.973, 9.815, 2.726], [3.242, 11.239, 11.53], [8.719, 9.015, 8.27], [7.454, 6.285, 1.834], [4.973, 0.254, 8.979], [1.832, 0.962, 4.372], [1.139, 10.375, 6.441], [2.113, 2.562, 0.204], [7.673, 10.165, 2.557], [8.397, 9.764, 11.094], [3.987, 2.652, 2.743], [6.822, 3.65, 3.446], [8.449, 1.216, 10.897], [5.572, 7.965, 3.565], [9.468, 8.116, 3.372], [10.769, 8.184, 10.376]], "O": [[6.876, 9.112, 3.696], [3.921, 5.761, 6.509], [3.715, 10.135, 1.166], [7.635, 5.766, 0.177], [6.178, 6.29, 7.59], [10.8, 2.992, 9.258], [10.935, 10.435, 6.15], [7.151, 2.655, 4.858], [10.094, 6.652, 10.809], [5.078, 3.895, 3.349], [5.043, 10.287, 8.34], [10.703, 6.548, 6.216], [9.685, 4.244, 11.234], [8.22, 5.555, 9.285], [0.155, 4.546, 4.742], [0.421, 2.001, 4.062], [8.614, 11.266, 10.216], [7.31, 2.685, 2.084], [2.972, 2.824, 10.317], [10.044, 9.302, 11.526], [9.013, 0.582, 5.532], [10.009, 1.69, 11.517], [10.46, 0.761, 7.837], [9.31, 9.857, 3.116], [10.335, 8.58, 8.738], [0.873, 8.265, 10.29], [3.173, 2.109, 4.195], [3.023, 8.559, 8.743], [8.721, 7.188, 4.647], [7.046, 0.96, 0.259], [8.372, 7.809, 7.088], [11.561, 2.854, 6.661], [2.235, 10.526, 10.323], [4.169, 8.984, 3.715], [4.693, 0.194, 10.716], [8.058, 2.481, 9.779], [7.676, 5.127, 3.148], [1.228, 1.702, 8.618], [2.979, 3.637, 7.885], [8.593, 10.543, 7.467], [6.377, 1.098, 8.408], [7.358, 9.761, 0.863], [8.37, 2.39, 7.153], [1.438, 0.462, 5.974], [7.128, 0.156, 2.796], [6.57, 3.846, 8.137], [1.284, 5.451, 6.946], [4.963, 1.411, 1.936], [3.71, 1.201, 8.262], [8.779, 7.412, 1.932], [9.694, 2.998, 4.838], [2.2, 0.859, 0.562], [2.279, 11.347, 3.22], [5.868, 7.032, 2.095], [1.779, 8.545, 2.592], [4.747, 8.281, 6.785], [2.97, 10.189, 6.638], [0.871, 9.993, 8.173], [8.381, 5.312, 6.639], [1.413, 6.812, 4.762], [5.688, 6.804, 4.893], [1.214, 9.37, 4.968], [7.757, 8.797, 9.752], [11.134, 7.765, 3.452], [0.512, 3.206, 11.605], [2.899, 3.365, 1.55]], "Si": [[9.079, 6.711, 6.142], [6.584, 1.282, 1.758], [10.69, 3.042, 10.888], [1.719, 9.326, 9.369], [3.906, 9.367, 7.611], [11.377, 2.055, 8.062], [8.529, 2.134, 5.561], [7.301, 2.412, 8.357], [7.37, 5.254, 7.941], [11.293, 3.03, 5.061], [2.694, 2.292, 8.815], [0.4, 5.882, 5.598], [5.207, 6.818, 6.433], [0.973, 8.177, 3.959], [8.892, 5.572, 10.772], [9.789, 11.376, 6.728], [2.752, 4.957, 7.116]]}}, "run_times": ["melt and quench on the learned potential PET-MAD-S 1.6 (with VASP's single points, to correct its pressure), 6 runs (99 to 102 atoms): 4,072 to 9,634 s each on 4 vCPUs (AMD EPYC, Intel Xeon).", "r²SCAN+rVV10 relaxation in VASP, 6 runs (99 to 102 atoms): 577 to 1,751 s each on 16 vCPUs (AMD EPYC, Intel Xeon).", "r²SCAN response to a field in VASP, 4 runs (99 to 102 atoms): 1,279 to 3,239 s each on 16 vCPUs (AMD EPYC, Intel Xeon).", "r²SCAN response to a field in VASP (again, by damped steps, as the Born charges had missed their sum rule), 3 runs (99 atoms): 2,596 to 4,060 s each on 16 vCPUs (AMD EPYC).", "r²SCAN+rVV10 force constants in VASP, 4 runs (99 to 102 atoms): 1,189 to 2,217 s each on 16 vCPUs (AMD EPYC, Intel Xeon).", "r²SCAN+rVV10 elastic constants in VASP, 6 runs (99 to 102 atoms): 1,390 to 2,364 s each on 16 vCPUs (AMD EPYC, Intel Xeon).", "HSE06 levels in VASP, 4 runs (99 to 102 atoms): 240 to 327 s each on 16 vCPUs (AMD EPYC, Intel Xeon).", "r²SCAN optical spectrum in VASP, 4 runs (99 to 102 atoms): 701 to 1,272 s each on 16 vCPUs (AMD EPYC)."]}